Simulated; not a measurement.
{"series": "added X (16.0 per nm², or 2 for each (1×1) cell of the unreconstructed face), on bare RuAl(110)", "what_changes": "the halogen X", "about": "These values are gathered from the members' own records, and the series may have further members that aren't given here. A pair of members is compared in the methods that have both. The methods disagree on it if two put it in opposite orders, each by more than any stated margin, and it's otherwise too close to tell if one is within that margin. Signs are counted likewise. A percentage is null where the mean size is within the margin. Agreement between methods doesn't show that they're right.", "quantities": [{"quantity": "the mean energy of 1/2 X₂(g) → X(surface), in eV", "methods_and_checks": ["r²SCAN+rVV10, on the lowest structures that a search on learned potentials and DFT's relaxations found. A mean or a change counts from the starting surface. RPBE and rev-vdW-DF2 are single points on the r²SCAN+rVV10 structures and lattice, and of those only rev-vdW-DF2 has dispersion. The cell keeps the untreated lattice, so a modified layer can be strained. Energies have no zero-point, thermal or spin–orbit terms, and none is a barrier. Against measurements, r²SCAN+rVV10 overbound atoms on metals by a mean 12% of their bonds (28% for halogens), where RPBE erred by 5%, and its shifts of levels were off by 38%. Both missed our marks."], "members": [{"member": "F", "note": "Back bonds broken in the cell: 36. Added atoms that lie beneath a neighbour: 8. Atoms other than H, N, O, S and halogens that lie over 1.2 Å from the starting places that they best match: 4 Al (up to 4.1 Å; 4 lifted by over 1.5 Å, and at most 3.5) and 4 Ru (up to 2.5 Å). With so many moved, another matching of the atoms could give far fewer broken and new bonds. New bonds among the surface's own atoms: 14 Ru–Ru. Its own record lists a doubt.", "r²SCAN+rVV10": -4.28, "RPBE": -3.73, "rev-vdW-DF2": -4.03}, {"member": "Cl", "note": "Back bonds broken in the cell: 33. Added atoms that lie beneath a neighbour: 5. Atoms other than H, N, O, S and halogens that lie over 1.2 Å from the starting places that they best match: 4 Al (up to 5.6 Å; 4 lifted by over 1.5 Å, and at most 4.7) and 4 Ru (up to 2.5 Å). With so many moved, another matching of the atoms could give far fewer broken and new bonds. New bonds among the surface's own atoms: 15 Ru–Ru. Its own record lists a doubt.", "r²SCAN+rVV10": -2.01, "RPBE": -1.44, "rev-vdW-DF2": -1.83}, {"member": "Br", "note": "Back bonds broken in the cell: 33. Added atoms that lie beneath a neighbour: 5. Atoms other than H, N, O, S and halogens that lie over 1.2 Å from the starting places that they best match: 4 Al (up to 6.9 Å; 4 lifted by over 1.5 Å, and at most 6.4) and 4 Ru (up to 2.5 Å). With so many moved, another matching of the atoms could give far fewer broken and new bonds. New bonds among the surface's own atoms: 13 Ru–Ru. Its own record lists a doubt.", "r²SCAN+rVV10": -1.66, "RPBE": -1.14, "rev-vdW-DF2": -1.51}], "agreement": {"margin": 0.03, "all methods": {"on_each_member's_sign": {"agree": 3, "disagree": 0}, "on_each_pair's_order": {"agree": 3, "disagree": 0}}, "RPBE against r²SCAN+rVV10": {"on_each_member's_sign": {"agree": 3, "disagree": 0}, "on_each_pair's_order": {"agree": 3, "disagree": 0}, "mean_difference": 0.547, "mean_absolute_difference_as_percent_of_the_mean_size": 20.6, "mean_absolute_difference_in_changes_between_members_as_percent_of_their_mean_size": 1.9}, "rev-vdW-DF2 against r²SCAN+rVV10": {"on_each_member's_sign": {"agree": 3, "disagree": 0}, "on_each_pair's_order": {"agree": 3, "disagree": 0}, "mean_difference": 0.193, "mean_absolute_difference_as_percent_of_the_mean_size": 7.3, "mean_absolute_difference_in_changes_between_members_as_percent_of_their_mean_size": 3.8}}}, {"quantity": "the change of the work function, in eV", "methods_and_checks": ["r²SCAN+rVV10, on the lowest structures that a search on learned potentials and DFT's relaxations found. A mean or a change counts from the starting surface. RPBE and rev-vdW-DF2 are single points on the r²SCAN+rVV10 structures and lattice, and of those only rev-vdW-DF2 has dispersion. The cell keeps the untreated lattice, so a modified layer can be strained. Energies have no zero-point, thermal or spin–orbit terms, and none is a barrier. Against measurements, r²SCAN+rVV10 overbound atoms on metals by a mean 12% of their bonds (28% for halogens), where RPBE erred by 5%, and its shifts of levels were off by 38%. Both missed our marks. A rebuilt layer's shift of levels depends on the structure that its search ended in, which all the methods share. In 76 such layers a second search moved it by a mean 22% (0.24 eV) in r²SCAN+rVV10, and by up to 2 eV, with a change of sign. It moved 78 plain overlayers' shifts by a mean 4%, and seven of those by 0.05 to 0.5 eV."], "members": [{"member": "F", "note": "Its own record lists a doubt.", "r²SCAN+rVV10": 1.14, "RPBE": 1.25, "rev-vdW-DF2": 1.26}, {"member": "Cl", "note": "Its own record lists a doubt.", "RPBE": 1.24, "rev-vdW-DF2": 1.14}, {"member": "Br", "note": "Its own record lists a doubt.", "r²SCAN+rVV10": 1.11, "RPBE": 1.11, "rev-vdW-DF2": 1.0}]}, {"quantity": "the energy to take off Ru(g), in eV", "methods_and_checks": ["r²SCAN+rVV10. Each value is one local removal from the lowest structure that a search found, with ligands from within 5 Å. What stays behind was only relaxed, so a value is an upper bound, and can jump by several eV between members with the atom that was within reach and how well its hole heals. All the methods share those structures, so their agreement doesn't make such a jump a trend in etching. None has been checked against a measurement. RPBE and rev-vdW-DF2 are single points on the r²SCAN+rVV10 structures and lattice, and of those only rev-vdW-DF2 has dispersion. The cell keeps the untreated lattice, so a modified layer can be strained. Energies have no zero-point, thermal or spin–orbit terms, and none is a barrier."], "members": [{"member": "F", "note": "Bonds cut: 4 Ru–Ru and 1 Ru–F. Its own record lists a doubt.", "r²SCAN+rVV10": 6.74, "RPBE": 5.87, "rev-vdW-DF2": 7.07}, {"member": "Cl", "note": "Bonds cut: 4 Ru–Ru, 1 Al–Ru and 1 Ru–Cl. Its own record lists a doubt.", "RPBE": 6.53, "rev-vdW-DF2": 7.86}, {"member": "Br", "note": "Bonds cut: 4 Ru–Ru and 2 Ru–Br. Its own record lists a doubt.", "r²SCAN+rVV10": 7.28, "RPBE": 6.48, "rev-vdW-DF2": 7.76}]}, {"quantity": "the energy to take off AlX₃(g), in eV", "methods_and_checks": ["r²SCAN+rVV10. Each value is one local removal from the lowest structure that a search found, with ligands from within 5 Å. What stays behind was only relaxed, so a value is an upper bound, and can jump by several eV between members with the atom that was within reach and how well its hole heals. All the methods share those structures, so their agreement doesn't make such a jump a trend in etching. None has been checked against a measurement. RPBE and rev-vdW-DF2 are single points on the r²SCAN+rVV10 structures and lattice, and of those only rev-vdW-DF2 has dispersion. The cell keeps the untreated lattice, so a modified layer can be strained. Energies have no zero-point, thermal or spin–orbit terms, and none is a barrier."], "members": [{"member": "F", "note": "Bonds cut: 2 Al–F. It had 3 of its 3 ligands already. Its own record lists a doubt.", "r²SCAN+rVV10": 2.88, "RPBE": 1.7, "rev-vdW-DF2": 2.35}, {"member": "Cl", "note": "Bonds cut: 2 Al–Cl. It had 3 of its 3 ligands already. Its own record lists a doubt.", "RPBE": -0.42, "rev-vdW-DF2": 0.76}, {"member": "Br", "note": "Bonds cut: 1 Al–Br. It had 3 of its 3 ligands already. Its own record lists a doubt.", "r²SCAN+rVV10": 1.24, "RPBE": -0.04, "rev-vdW-DF2": 1.12}]}, {"quantity": "the energy to take off RuX₄(g), in eV", "methods_and_checks": ["r²SCAN+rVV10. Each value is one local removal from the lowest structure that a search found, with ligands from within 5 Å. What stays behind was only relaxed, so a value is an upper bound, and can jump by several eV between members with the atom that was within reach and how well its hole heals. All the methods share those structures, so their agreement doesn't make such a jump a trend in etching. None has been checked against a measurement. RPBE and rev-vdW-DF2 are single points on the r²SCAN+rVV10 structures and lattice, and of those only rev-vdW-DF2 has dispersion. The cell keeps the untreated lattice, so a modified layer can be strained. Energies have no zero-point, thermal or spin–orbit terms, and none is a barrier."], "members": [{"member": "Cl", "note": "Bonds cut: 4 Ru–Ru, 3 Ru–Cl and 5 Al–Cl. It had 2 of its 4 ligands, but by the net change it left 2 of those behind, and took 4 from other atoms. With the rest in its lowest known form it would be 4.22 eV in r²SCAN+rVV10. Its own record lists a doubt.", "RPBE": 4.04, "rev-vdW-DF2": 6.14}, {"member": "Br", "note": "Bonds cut: 4 Ru–Ru, 4 Al–Br and 3 Ru–Br. It had 1 of its 4 ligands, and took 3 from other atoms. With the rest in its lowest known form it would be 5.96 eV in r²SCAN+rVV10, by a run with a doubt. Its own record lists a doubt.", "r²SCAN+rVV10": 7.03, "RPBE": 5.16, "rev-vdW-DF2": 6.9}]}]}